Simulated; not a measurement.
{"formula": "SrNb2O6", "space_group": "P6_3/mcm", "property": "phonon spectrum", "method": {"name": "harmonic phonons by finite displacements in r²SCAN", "program": "Our DFT code for the forces and phonopy 4.13 for the interpolation, with our own scripts for the force constants and sums", "known_error": "In our tests of r²SCAN, 11 of 136 crystals with a measured structure had an imaginary mode, and in 7 crystals whose lowest mode was at 20i to 73i cm⁻¹, VASP's lay within 9 cm⁻¹ of it."}, "notes": ["The force constants are from frozen waves at 4 distinct wavevectors, on a superlattice that is at least 10 Å across.", "The LO–TO splitting is from Born charges and ε∞ found by perturbation theory in our DFT code with r²SCAN.", "The zone's boundary is listed only where a wave doubles the cell.", "The dispersion's lines are in the reciprocal axes of the conventional cell, and run from Γ up to the wave that doubles the primitive cell. A point with * is interpolated, which is least sure for the lowest branches, and can make a real mode imaginary. At ζ = 0 the longitudinal modes have their shift for that direction.", "A negative frequency is an imaginary one.", "The remaining notes are on the crystal's structure and ground state.", "In a wide-gap oxide of Ti, V, Nb, Ta, Mo or W, the gap in r²SCAN is typically 0 to 15% below the measured edge of absorption, by our tests."], "caution": "Some of these results are doubtful; see the notes after them.", "values": {"has_imaginary_modes": true, "most_imaginary_frequency_cm-1": -102, "most_imaginary_at": "Γ", "highest_frequency_cm-1": 749, "optical_frequencies_at_gamma_cm-1": [-102, -100, 57, 57, 106, 107, 107, 129, 129, 133, 164, 164, 178, 186, 186, 236, 239, 247, 255, 255, 259, 259, 263, 324, 324, 329, 329, 397, 397, 411, 411, 455, 460, 496, 496, 500, 500, 502, 502, 513, 513, 570, 625, 625, 638, 638, 698, 701, 703, 742, 743], "frequencies_at_zone_boundary_cm-1": {"A": [-101, -101, 36, 36, 36, 36, 71, 71, 119, 119, 119, 119, 175, 175, 175, 175, 180, 180, 238, 238, 257, 257, 257, 257, 258, 258, 326, 326, 326, 326, 405, 405, 405, 405, 458, 458, 501, 501, 501, 501, 504, 504, 504, 504, 632, 632, 632, 632, 698, 698, 702, 702, 742, 742], "M": [33, 41, 49, 67, 82, 86, 109, 110, 112, 124, 131, 136, 143, 158, 173, 182, 183, 189, 198, 216, 228, 234, 258, 262, 268, 281, 324, 333, 352, 365, 384, 391, 470, 471, 476, 477, 478, 485, 505, 521, 543, 555, 567, 583, 602, 625, 629, 636, 665, 675, 722, 732, 739, 749], "L": [40, 40, 63, 63, 76, 76, 106, 106, 126, 126, 134, 134, 155, 155, 167, 167, 189, 189, 207, 207, 230, 230, 261, 261, 276, 276, 328, 328, 359, 359, 388, 388, 472, 472, 476, 476, 481, 481, 526, 526, 543, 543, 558, 558, 625, 625, 636, 636, 666, 666, 726, 726, 744, 744]}, "dispersion_cm-1": {"(ζ, 0, 0)": {"ζ = 0": [-102, -100, 0, 0, 0, 57, 57, 106, 107, 107, 129, 133, 133, 164, 164, 178, 186, 186, 236, 239, 247, 255, 255, 259, 263, 324, 324, 329, 329, 353, 397, 397, 411, 455, 460, 496, 496, 500, 500, 502, 502, 510, 513, 570, 625, 625, 638, 638, 698, 701, 703, 736, 742, 743], "ζ = 1/4*": [-69, -67, 25, 48, 62, 82, 102, 106, 108, 114, 126, 127, 138, 152, 160, 187, 188, 198, 211, 219, 226, 248, 255, 265, 291, 301, 326, 331, 344, 362, 392, 402, 451, 459, 478, 486, 491, 497, 501, 515, 531, 532, 536, 559, 621, 625, 627, 637, 680, 688, 703, 736, 747, 747], "ζ = 1/2": [33, 41, 49, 67, 82, 86, 109, 110, 112, 124, 131, 136, 143, 158, 173, 182, 183, 189, 198, 216, 228, 234, 258, 262, 268, 281, 324, 333, 352, 365, 384, 391, 470, 471, 476, 477, 478, 485, 505, 521, 543, 555, 567, 583, 602, 625, 629, 636, 665, 675, 722, 732, 739, 749]}, "(ζ, ζ, 0)": {"ζ = 0": [-102, -100, 0, 0, 0, 57, 57, 106, 107, 107, 129, 133, 133, 164, 164, 178, 186, 186, 236, 239, 247, 255, 255, 259, 263, 324, 324, 329, 329, 353, 397, 397, 411, 455, 460, 496, 496, 500, 500, 502, 502, 510, 513, 570, 625, 625, 638, 638, 698, 701, 703, 736, 742, 743], "ζ = 1/3*": [62, 62, 85, 85, 93, 93, 98, 101, 126, 128, 128, 134, 153, 177, 177, 190, 207, 207, 215, 215, 236, 236, 258, 258, 270, 270, 305, 316, 369, 374, 377, 379, 457, 457, 465, 469, 469, 475, 522, 526, 526, 567, 567, 588, 617, 617, 633, 643, 643, 681, 733, 733, 741, 741], "ζ = 1/2": [33, 41, 49, 67, 82, 86, 109, 110, 112, 124, 131, 136, 143, 158, 173, 182, 183, 189, 198, 216, 228, 234, 258, 262, 268, 281, 324, 333, 352, 365, 384, 391, 470, 471, 476, 477, 478, 485, 505, 521, 543, 555, 567, 583, 602, 625, 629, 636, 665, 675, 722, 732, 739, 749]}, "(0, 0, ζ)": {"ζ = 0": [-102, -100, 0, 0, 0, 57, 57, 106, 107, 107, 129, 129, 164, 164, 177, 178, 186, 186, 239, 242, 247, 255, 255, 259, 259, 263, 324, 324, 329, 329, 397, 397, 411, 411, 455, 460, 496, 496, 500, 500, 502, 502, 513, 513, 625, 625, 638, 638, 698, 698, 701, 703, 742, 743], "ζ = 1/4*": [-102, -100, 19, 19, 37, 50, 50, 96, 111, 111, 126, 126, 167, 167, 178, 180, 182, 182, 237, 241, 252, 255, 255, 258, 258, 262, 324, 324, 328, 328, 399, 399, 409, 409, 456, 459, 498, 498, 501, 501, 502, 502, 511, 511, 627, 627, 637, 637, 698, 698, 701, 703, 742, 743], "ζ = 1/2": [-101, -101, 36, 36, 36, 36, 71, 71, 119, 119, 119, 119, 175, 175, 175, 175, 180, 180, 238, 238, 257, 257, 257, 257, 258, 258, 326, 326, 326, 326, 405, 405, 405, 405, 458, 458, 501, 501, 501, 501, 504, 504, 504, 504, 632, 632, 632, 632, 698, 698, 702, 702, 742, 742]}}, "density_of_states": {"bin_width_cm-1": 40, "percent_of_modes": [1, 7, 7, 7, 9, 6, 6, 4, 4, 5, 1, 8, 6, 7, 2, 7, 3, 3, 6], "percent_imaginary": 1.8}, "mean_frequency_cm-1": null, "zero_point_energy_meV_per_atom": null, "vibrational_entropy_J_per_K_mol_atoms": null, "isochoric_heat_capacity_J_per_K_mol_atoms": null}, "structure": {"cell": {"a": 5.301, "c": 10.715}, "sites": [["Sr", "2a", 0, 0, 0.25], ["Nb", "4d", "1/3", "2/3", 0], ["O", "12k", 0.3802, 0, 0.1023]], "relaxed_in": "r²SCAN", "starting_structure": "a calculated one from the Open Quantum Materials Database"}, "ground_state": {"method": "r²SCAN", "program": "our DFT code", "energy_above_hull_meV_per_atom": 39, "magnetic_order": "none"}, "notes_on_the_results": {"notes": ["There are imaginary modes at 2 of the 4 wavevectors that were calculated. The lowest calculated mode is 102i cm⁻¹ at Γ. It has 100% of its kinetic energy on Nb, and moves the atoms mostly along c. Nb moves furthest. So the crystal would distort at 0 K, unless zero-point motion prevents it. Heat can make such a structure stable, which harmonic phonons can't show.", "The optical frequencies at Γ are without the shift of the longitudinal modes, which takes none above the highest.", "The sums over the modes don't count as values, since they need every mode to be real. With every imaginary mode, which is 1.8% of all, taken as a real one of the same size, the sums over the zone give a mean frequency of 354 cm⁻¹, a zero-point energy of 65.8 meV per atom, and at 298 K an entropy of 21.6 and a heat capacity of 19.0 J/(K·mol of atoms).", "The remaining notes are on the crystal's structure and ground state.", "The crystal lies 39 meV per atom above another structure of this formula, a measured one (COD 1530911) in space group P2_1/c."]}, "run_times": {"this_property": ["Our DFT code, r²SCAN single point (18 atoms, 144 k-points): 15 s on 4 vCPUs (AMD EPYC).", "Our DFT code, r²SCAN single point, 27 runs: from 11 s (18 atoms, 144 k-points) to 40 s (36 atoms, 72 k-points) on 16 vCPUs (AMD EPYC), summing to 12 min.", "Our DFT code, r²SCAN DFPT permittivity and Born charges with their ground state (18 atoms, 75 k-points, further k-points of its own for the field's response): 14 s on 16 vCPUs (AMD EPYC).", "phonopy, phonon spectrum and thermal properties from given force constants (18 atoms): 4 s on 4 vCPUs (AMD EPYC).", "phonopy, phonon density of states from given force constants (18 atoms): 2 s on 4 vCPUs (AMD EPYC).", "phonopy, phonon dispersion from given force constants (18 atoms): 2 s on 4 vCPUs (AMD EPYC).", "Together these used 3.4 vCPU-hours."]}}